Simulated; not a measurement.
{"formula": "La2NiRu3", "space_group": "R-3m", "property": "relaxed structure and formation energy", "method": {"name": "r²SCAN", "program": "dft", "known_error": "On alloys and other crystals with few anions or none in our tests, it missed measured formation enthalpies by 0.05 eV per atom and volumes by 1.5% on average. Its competing phases and elements may have used any of our builds. Put on one zero, their energies agreed within 0.13 meV per atom in nine of ten, but about one magnetic run in fifty ended in another state."}, "notes": ["A learned potential took the relaxation's first steps, and DFT finished it. No distortion of lower symmetry was looked for, except any that an order of spins or orbitals brings, so the crystal may be unstable against one.", "The hull is built from a list of measured and predicted phases of these elements, in the same method. Most of those were relaxed by a learned potential and then loosely by DFT, which in a few left the potential's cell as it was.", "In our tests the cohesive energies of 22 transition metals missed by 0.4 eV per atom on average, and a compound carries its elements' errors in proportion.", "The states at the Fermi level are averaged over about 0.1 eV.", "The formation energy is relative to double hcp La, ferromagnetic fcc Ni and hcp Ru.", "Our list of phases has no other structure of this formula, so none was compared."], "structure": {"cell": {"a": 5.302, "c": 13.459}, "sites": [["La", "6c", 0, 0, 0.3781], ["Ni", "3a", 0, 0, 0], ["Ru", "9d", 0.5, 0, 0.5]], "relaxed_in": "r²SCAN", "before_relaxation": {"source": "a guess, made by putting other elements into another crystal's structure, and relaxing or resizing it with learned potentials", "space_group": "R-3m", "cell": {"a": 5.317, "c": 13.343}, "sites": [["La", "6c", 0, 0, 0.3772], ["Ni", "3a", 0, 0, 0], ["Ru", "9d", 0.5, 0, 0.5]]}}, "values": {"formation_energy_eV_per_atom": -0.198, "energy_above_hull_meV_per_atom": 3, "cohesive_energy_eV_per_atom": 5.43, "band_gap_eV": 0.0, "states_at_fermi_level_per_eV_per_atom": 0.49, "unenhanced_sommerfeld_coefficient_mJ_per_K2_per_mol_of_atoms": 1.15, "density_g_per_cm3": 9.73, "volume_Å3_per_atom": 18.2, "magnetic_order": "none", "dimensions_of_bonding": 3, "is_polar": false, "nearest_neighbours_Å": {"Ru–Ru": 2.65, "Ni–Ru": 2.72, "La–Ru": 3.12}, "neighbours": {"La": "9 Ru (6 at 3.12 and 3 at 3.23 Å), 3 Ni at 3.12 Å and 4 La (1 at 3.28 and 3 at 3.29 Å)", "Ni": "6 Ru at 2.72 Å and 6 La at 3.12 Å [icosahedron]", "Ru": "4 Ru at 2.65 Å, 2 Ni at 2.72 Å and 6 La (4 at 3.12 and 2 at 3.23 Å) [icosahedron]"}, "lowest_mixture_of_other_formulas": [{"formula": "LaNiRu", "space_group": "Imma", "share_of_atoms": 0.5, "formation_energy_eV_per_atom": -0.239, "structure_is_by_analogy": true}, {"formula": "LaRu", "space_group": "P6_3/mmc", "share_of_atoms": 0.333, "formation_energy_eV_per_atom": -0.244, "structure_is_from": "OQMD"}, {"formula": "Ru", "share_of_atoms": 0.167}], "energy_above_that_mixture_meV_per_atom": 3}, "notes_on_the_results": {"notes": ["The relaxed crystal is itself among the listed phases, one built by analogy with a form of Ce₂NiRu₃.", "No lower state came from starting with parallel or opposed spins."]}, "run_times": {"relaxation_and_ground_state": ["The learned potential PET-OMat, first guess at the structure, which DFT may not use (6 atoms): 12 s on 4 vCPUs (AMD EPYC).", "r²SCAN single point, 10 runs: from 7 s (6 atoms, 400 k-points, light settings) to 26 s (12 atoms, 200 k-points, spin-polarised, light settings) on 4 vCPUs (AMD EPYC), summing to 2.2 min.", "r²SCAN single point, 3 runs (12 atoms, spin-polarised, light settings): from 17 s (200 k-points) to 30 s (216 k-points) on 16 vCPUs (AMD EPYC), summing to 74 s.", "r²SCAN relaxation (6 atoms, 7×7×7 k-mesh, 5 steps): 14 s on 4 vCPUs (AMD EPYC).", "r²SCAN single point with band energies (6 atoms, 432 k-points, bands at 209 k-points): 15 s on 4 vCPUs (AMD EPYC).", "Together these used 31 vCPU-minutes."]}}